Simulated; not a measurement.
{"formula": "NdNi5Sn", "space_group": "P6_3/mmc", "property": "magnetic ground state among collinear orders", "method": {"name": "r²SCAN", "program": "our DFT code", "known_error": "On metals of V to Ni other than oxides and halides in our tests, it told rightly whether a magnet has a net moment or is an antiferromagnet in 82 of 96, made strong magnets' net moments 14% too large on average, and gave moments to 13 of 22 that have no magnetic order. Its competing phases and elements may have used any of our builds. Put on one zero, their energies agreed within 0.13 meV per atom in nine of ten, but about one magnetic run in fifty ended in another state."}, "notes": ["The moments are spins alone, and a site's is that within a sphere whose radius is about 0.4 of its atom's shortest bond.", "A label such as Nd2 counts that element's sites, in the structure's order.", "The values with spin–orbit coupling rest on a further run, with no atom moved and the spins started along c. All the others leave it out. That run, and the one without it on the same k-points, are VASP's in r²SCAN, since our DFT code can't add it with our PAW files that hold 4f electrons in the core. VASP's hold them there too.", "Nd is calculated as trivalent, with its 4f electrons held in the core, so their moment and levels are left out. Its PAW file is pslibrary's, regenerated with an added f projector that was set by agreement with VASP.", "Plain r²SCAN's moments in the antiferromagnetic metals that we tested were about right where the measured ones are large, but 1 to 2 μB too high where those are about 2 μB or less. Plain r²SCAN also gives moments, small or large, to many metals that have no magnetic order.", "The ground state's values with spin–orbit coupling are our DFT code's without it, plus the changes that VASP finds in r²SCAN, since our DFT code can't add it with our PAW files that hold 4f electrons in the core."], "caution": "Some of these results are doubtful; see the notes after them.", "values": {"magnetic_order_without_4f_moments": "antiferromagnetic", "kind_of_order_is_decided_in_this_method": false, "net_moment_without_4f_moments_μB_per_formula_unit": 0.0, "site_moments_without_4f_moments_μB": {"Nd2": [0.04, -0.04], "Ni1": [0.39, -0.39], "Ni2": [0.55, -0.55], "Ni3": [0.2, -0.2], "Ni4": [0.38, -0.38]}, "with_spin_orbit": {"sizes_of_spin_moments_without_4f_moments_μB": {"Ni": {"from": 0.2, "to": 0.56}}}, "without_it_on_the_same_k_points": {"sizes_of_spin_moments_without_4f_moments_μB": {"Ni": {"from": 0.2, "to": 0.57}}}, "list_of_orders": [{"order": "the ground state's order (spins opposed in none of the Ni1–Ni2 pairs at 2.82 Å, all of the Ni3–Ni3 pairs at 3.31 Å, none of the Ni2–Ni4 pairs at 4.24 Å and none of the Ni4–Ni4 pairs at 5.84 Å)", "energy_meV_per_magnetic_atom": -2.3}, {"order": "parallel spins (0.4 μB on only 4/5 of the Ni)", "energy_meV_per_magnetic_atom": 0}, {"order": "spins opposed in 1/3 of the Ni1–Ni2 pairs at 2.82 Å, half of the Ni2–Ni4 pairs at 4.24 Å and all of the Ni4–Ni4 pairs at 5.84 Å (0.3 μB on only 3/5 of the Ni)", "energy_meV_per_magnetic_atom": 10.7}]}, "structure": {"cell": {"a": 4.891, "c": 19.563}, "sites": [["Nd", "2a", 0, 0, 0], ["Nd", "2c", "1/3", "2/3", 0.25], ["Ni", "2b", 0, 0, 0.25], ["Ni", "2d", "1/3", "2/3", 0.75], ["Ni", "4f", "1/3", "2/3", 0.5442], ["Ni", "12k", 0.1663, 0.3326, 0.6474], ["Sn", "4f", "1/3", "2/3", 0.0874]], "relaxed_in": "r²SCAN", "starting_structure": "a calculated one from the Materials Project"}, "ground_state": {"method": "r²SCAN", "program": "our DFT code", "energy_above_hull_meV_per_atom": 6}, "notes_on_the_results": {"notes": ["By their coarse meshes of k-points, the list's energies can be several meV off.", "The magnetic order is undecided, since the lowest states are too close to rank with confidence. One of them has a net moment of 1.3 μB per formula unit, and the values are for another. Spins are parallel out to 5.84 Å, and opposed in all of the Ni4–Ni4 pairs at 5.94 Å and in none at 6.33 Å. That leaves out the Ni atoms with smaller moments. The spins form (001) layers 2.0 to 5.8 Å apart, three up and three down.", "This is the lowest state found from 80 collinear starts. The list's distances and energies, per magnetic atom, are from rougher runs with fewer k-points, on the structure relaxed from parallel spins. With the full k-points, and relaxed only where that promised a gain, this state lies 1.9 meV per magnetic atom below parallel spins. Relaxing this order promised next to no gain, so its structure is the one to which the parallel start relaxed. The list leaves out further states, from +11.4 up. The atoms that count as magnetic here are 4/5 of the Ni."]}}